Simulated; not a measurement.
{"series": "Sc through sheets with a divacancy", "what_changes": "the sheet", "about": "These values are gathered from the members' own records, and the series may have further members that aren't given here. A pair of members is compared in the methods that have both. The methods disagree on it if two put it in opposite orders, each by more than any stated margin, and it's otherwise too close to tell if one is within that margin. Signs are counted likewise. A percentage is null where the mean size is within the margin. Agreement between methods doesn't show that they're right.", "quantities": [{"quantity": "the barrier for one neutral atom to pass through, from where it lands on the upper face (0 where it falls into the opening; a low one can hide a deep trap, as it leaves out the energy to get away), in eV", "methods_and_checks": ["Plane-wave PAW DFT in our DFT code, on a neutral, free-standing sheet. r²SCAN+rVV10 (in TaS₂ and NbS₂, rev-vdW-DF2) relaxed the minima and paths, which the learned potential PET-MAD-S 1.6 proposed, and the other functionals are single points at its structures. The barriers are unchecked, as we found no measured one for a metal's passage through a known opening. Against related measurements, mostly on supported sheets or bulk crystals, r²SCAN+rVV10 missed two of our marks. Taking a top under the free atom's energy plus 0.3 eV as passable, it gave 4 of 5 reported outcomes (3 of them inferred with DFT's help), but not the only one that was blocked, Au at bilayer silica. For K on graphene it gave a binding 46% (0.46 eV) stronger, and a height just over 7% lower, than those on graphite, against marks of 25% and 7%. It met our marks on 6 bond lengths in graphene's holes (1.2% off on average; 4 are EXAFS fits of N-doped carbon powders) and on adatoms' sites and magnetism (5 of 6 right, but not Co's site). The search can miss a lower path or minimum. A second one, with other random starts and twice the effort, moved 5 of 58 random cases' barriers by over 0.1 eV: one down by 0.4 eV (53%), and four up by 8 to 14%. Another learned potential led DFT to a barrier over 0.1 eV lower in 2 of 27 (by 4 to 5%), and to such a deeper minimum in 1 of 28 (by 7% of its binding). Cells about twice as large moved 10 barriers by 0.05 eV on average (1.5% of their mean, but 45% of the smallest), and their binding energies by up to 7%, though the cases that depend most on the k-mesh weren't among them. In 4 cases VASP, on the same structures, differed by up to 0.02 eV in the barrier (at most 8%) and up to 0.13 eV in the binding energy (29% of that one)."], "members": [{"member": "graphene", "note": "In r²SCAN+rVV10 the opening holds the atom 4.3 eV more tightly than the perfect sheet does, so getting away costs more than passing.", "r²SCAN+rVV10": 1.08, "HSE06+rVV10": 1.1, "rev-vdW-DF2": 1.08, "RPBE": 1.08}, {"member": "monolayer h-BN", "note": "In r²SCAN+rVV10 the opening holds the atom 7.9 eV more tightly than the perfect sheet does, so getting away costs more than passing.", "r²SCAN+rVV10": 0.91, "HSE06+rVV10": 0.87, "rev-vdW-DF2": 0.99, "RPBE": 1.01}], "agreement": {"margin": 0.1, "all methods": {"on_each_member's_sign": {"agree": 2, "disagree": 0}, "on_each_pair's_order": {"agree": 0, "disagree": 0, "too_close_to_tell": 1}}, "HSE06+rVV10 against r²SCAN+rVV10": {"on_each_member's_sign": {"agree": 2, "disagree": 0}, "on_each_pair's_order": {"agree": 1, "disagree": 0}, "mean_difference": -0.01, "mean_absolute_difference_as_percent_of_the_mean_size": 3.0, "mean_absolute_difference_in_changes_between_members_as_percent_of_their_mean_size": 35.3}, "rev-vdW-DF2 against r²SCAN+rVV10": {"on_each_member's_sign": {"agree": 2, "disagree": 0}, "on_each_pair's_order": {"agree": 0, "disagree": 0, "too_close_to_tell": 1}, "mean_difference": 0.04, "mean_absolute_difference_as_percent_of_the_mean_size": 4.0, "mean_absolute_difference_in_changes_between_members_as_percent_of_their_mean_size": 47.1}, "RPBE against r²SCAN+rVV10": {"on_each_member's_sign": {"agree": 2, "disagree": 0}, "on_each_pair's_order": {"agree": 0, "disagree": 0, "too_close_to_tell": 1}, "mean_difference": 0.05, "mean_absolute_difference_as_percent_of_the_mean_size": 5.0, "mean_absolute_difference_in_changes_between_members_as_percent_of_their_mean_size": 58.8}}}, {"quantity": "the atom's binding energy in the deepest minimum that was found at the opening with the sheet's atoms in their places, from the free atom (positive where it binds), in eV", "methods_and_checks": ["Plane-wave PAW DFT in our DFT code, on a neutral, free-standing sheet. r²SCAN+rVV10 (in TaS₂ and NbS₂, rev-vdW-DF2) relaxed the minima and paths, which the learned potential PET-MAD-S 1.6 proposed, and the other functionals are single points at its structures. The barriers are unchecked, as we found no measured one for a metal's passage through a known opening. Against related measurements, mostly on supported sheets or bulk crystals, r²SCAN+rVV10 missed two of our marks. Taking a top under the free atom's energy plus 0.3 eV as passable, it gave 4 of 5 reported outcomes (3 of them inferred with DFT's help), but not the only one that was blocked, Au at bilayer silica. For K on graphene it gave a binding 46% (0.46 eV) stronger, and a height just over 7% lower, than those on graphite, against marks of 25% and 7%. It met our marks on 6 bond lengths in graphene's holes (1.2% off on average; 4 are EXAFS fits of N-doped carbon powders) and on adatoms' sites and magnetism (5 of 6 right, but not Co's site). The search can miss a lower path or minimum. A second one, with other random starts and twice the effort, moved 5 of 58 random cases' barriers by over 0.1 eV: one down by 0.4 eV (53%), and four up by 8 to 14%. Another learned potential led DFT to a barrier over 0.1 eV lower in 2 of 27 (by 4 to 5%), and to such a deeper minimum in 1 of 28 (by 7% of its binding). Cells about twice as large moved 10 barriers by 0.05 eV on average (1.5% of their mean, but 45% of the smallest), and their binding energies by up to 7%, though the cases that depend most on the k-mesh weren't among them. In 4 cases VASP, on the same structures, differed by up to 0.02 eV in the barrier (at most 8%) and up to 0.13 eV in the binding energy (29% of that one)."], "members": [{"member": "graphene", "r²SCAN+rVV10": 5.89, "HSE06+rVV10": 5.66, "rev-vdW-DF2": 5.28, "RPBE": 4.41}, {"member": "monolayer h-BN", "r²SCAN+rVV10": 8.56, "HSE06+rVV10": 8.43, "rev-vdW-DF2": 8.35, "RPBE": 7.7}], "agreement": {"margin": 0.1, "all methods": {"on_each_member's_sign": {"agree": 2, "disagree": 0}, "on_each_pair's_order": {"agree": 1, "disagree": 0}}, "HSE06+rVV10 against r²SCAN+rVV10": {"on_each_member's_sign": {"agree": 2, "disagree": 0}, "on_each_pair's_order": {"agree": 1, "disagree": 0}, "mean_difference": -0.18, "mean_absolute_difference_as_percent_of_the_mean_size": 2.5, "mean_absolute_difference_in_changes_between_members_as_percent_of_their_mean_size": 3.7}, "rev-vdW-DF2 against r²SCAN+rVV10": {"on_each_member's_sign": {"agree": 2, "disagree": 0}, "on_each_pair's_order": {"agree": 1, "disagree": 0}, "mean_difference": -0.41, "mean_absolute_difference_as_percent_of_the_mean_size": 5.7, "mean_absolute_difference_in_changes_between_members_as_percent_of_their_mean_size": 15.0}, "RPBE against r²SCAN+rVV10": {"on_each_member's_sign": {"agree": 2, "disagree": 0}, "on_each_pair's_order": {"agree": 1, "disagree": 0}, "mean_difference": -1.17, "mean_absolute_difference_as_percent_of_the_mean_size": 16.2, "mean_absolute_difference_in_changes_between_members_as_percent_of_their_mean_size": 23.2}}}]}